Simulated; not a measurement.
{"material": "AlN with Gd on 8.33% of the cation sites, as a (0001) film at +1% biaxial strain", "wanted": "its permittivity, stiffness and piezoelectric constants", "series": ["AlN with 4 X on cation sites, in a cell of 48 formula units, as a film at +1% strain: the element X changes", "AlN with 4 Gd on cation sites, in a cell of 48 formula units, as a film: the strain changes", "AlN with n Gd on cation sites, in a cell of 48 formula units, as a film at +1% strain: the number n changes"], "method": "Plane-wave PAW DFT in our DFT code, at 0 K, in a neutral periodic cell of 48 formula units, Al44Gd4N48, with a smooth cutoff centred at 570 eV (510 in HSE06). Structures were searched with the learned potential PET-MAD, and relaxed on the forces of r²SCAN+rVV10. The cations are in one fixed quasi-random arrangement. The film is a bulk cell with no surfaces, whose plane is held at this strain from the same composition's stress-free wurtzite phase (positive is tensile). Its height is free. The 4f shell of Gd is held in the core. Values in r²SCAN, PBEsol and LDA are each relaxed again in that functional, on its own lattice. Gaps are between the last filled and the first empty level on four k-points that include Γ, after a search for lower electronic states, and HSE06's are on the r²SCAN+rVV10 structures. Optical permittivities and Born charges are by perturbation theory, on k-points that our DFT code refines. The ions' harmonic response, the stiffness and the Berry phases are by finite differences on the k-point (¼, ¼, ¼).", "definitions": "Permittivities are relative and at fixed strain, stiffnesses are at fixed field, and piezoelectric constants are the proper ones. All are those of one domain, with no part from moving walls, hopping defects or a change of phase. Axis 3 is c, from a cation to the anion that it bonds along c, and the tensors are averaged about it. d33f = e33/C33 and e31f = e31 − e33·C13/C33 are a clamped film's, kt² = e33²/(e33² + ε₀·ε33·C33), and the sound speed is the longitudinal one at open circuit. Stiffnesses are the slopes of the stress in the strained state, and C13 is that of σ3. The effective polar frequency is that at which one vibration with all the Born charges' strength would give the ions' part of the permittivity. The shifts are means along axis 3, for a field or a strain along it, and linearity is tested only there. Coordinations are Hoppe's effective ones.", "known_errors": ["Mean errors of r²SCAN+rVV10 against measurements at room temperature, with marks that were set beforehand: undoped wurtzites' stiffness, 5% on 15 values (mark 10%); undoped wurtzites' piezoelectric constants, 17% on 6 values (mark 20%); undoped wurtzites' static permittivity, 8% on 5 values (mark 15%); AlScN's stiffness, 5% on 14 values (mark 10%) and 8% on 6 changes with doping (mark 50%); AlScN's piezoelectric constants e, 10% on 11 values (mark 20%) and 22% on 2 changes with doping (mark 50%); AlScN's piezoelectric constants d, 13% on 7 values (mark 30%); d33 in wurtzite alloys other than AlScN, 57% on 4 values (mark 30%), which misses; their gain in d33, 37% on 6 changes with doping (mark 50%); AlN alloys' coupling, 36% on 7 values (mark 30%) and 65% on 2 changes with doping (mark 50%), which misses; AlN alloys' sound speed, 6% on 5 values (mark 7%) and 20% on 3 changes with doping (mark 50%); AlN alloys' static permittivity, 19% on 8 values (mark 20%); wurtzites' optical permittivity, 12% on 11 values (mark 10%) and 37% on 5 changes with doping (mark 50%), which misses.", "For AlN and its alloys alone, the sizes were off by these amounts: static permittivity −35 to +15% (9 values); constants e −13 to +24% (14 values); constants d −22 to +28% (9 values); coupling −4 to +94% (7 values); stiffness −16 to +14% (19 values); optical permittivity −6 to −3% (3 values).", "Most alloys' measured values are films' or resonators', and laboratories differ by up to about half, so that error may not all be the method's. Strained films, GaN's piezoelectric constants and hosts other than AlN, GaN and ZnO weren't checked against measurements.", "Against denser k-meshes, in three alloys, the semilocal permittivities, stiffnesses and e33 moved by 0.2% at most, and the shears' e by under 2%.", "In 8 polar cells VASP, along our DFT code's patterns of shifts, differed on average by 12.6% in the ions' part of ε33, 1.2% in e33 and 0.3% in C33.", "In 12 nitride alloys, the standard deviation between two or three quasi-random arrangements was 0 to 8% in e33, 1 to 12% in d33f and 0 to 5% in ε33."], "phases": {"wurtzite": {"static_permittivity_33": {"r²SCAN+rVV10": 10.55, "r²SCAN": 10.58, "PBEsol": 11.3, "LDA": 11.02}, "static_permittivity_11": {"r²SCAN+rVV10": 8.74, "r²SCAN": 8.77, "PBEsol": 9.26, "LDA": 9.05}, "optical_permittivity_33": {"r²SCAN+rVV10": 4.69, "r²SCAN": 4.67, "PBEsol": 5.12, "LDA": 5.02}, "optical_permittivity_11": {"r²SCAN+rVV10": 4.55, "r²SCAN": 4.53, "PBEsol": 4.94, "LDA": 4.85}, "e33_C_per_m2": {"r²SCAN+rVV10": 1.81, "r²SCAN": 1.76, "PBEsol": 1.93, "LDA": 2.0}, "e31_C_per_m2": {"r²SCAN+rVV10": -0.58, "r²SCAN": -0.56, "PBEsol": -0.63, "LDA": -0.66}, "e15_C_per_m2": {"r²SCAN+rVV10": -0.27, "r²SCAN": -0.26, "PBEsol": -0.29, "LDA": -0.31}, "d33f_pm_per_V": {"r²SCAN+rVV10": 5.81, "r²SCAN": 5.64, "PBEsol": 6.78, "LDA": 6.7}, "e31f_C_per_m2": {"r²SCAN+rVV10": -1.23, "r²SCAN": -1.18, "PBEsol": -1.38, "LDA": -1.45}, "thickness_coupling_kt2_percent": {"r²SCAN+rVV10": 10.1, "r²SCAN": 9.6, "PBEsol": 11.6, "LDA": 12.1}, "C33_GPa": {"r²SCAN+rVV10": 312, "r²SCAN": 312, "PBEsol": 284, "LDA": 298}, "C11_GPa": {"r²SCAN+rVV10": 340, "r²SCAN": 339, "PBEsol": 318, "LDA": 333}, "C12_GPa": {"r²SCAN+rVV10": 127, "r²SCAN": 124, "PBEsol": 124, "LDA": 132}, "C13_GPa": {"r²SCAN+rVV10": 112, "r²SCAN": 109, "PBEsol": 111, "LDA": 117}, "C44_GPa": {"r²SCAN+rVV10": 111, "r²SCAN": 111, "PBEsol": 102, "LDA": 106}, "sound_speed_along_c_km_per_s": {"r²SCAN+rVV10": 9.46, "r²SCAN": 9.45, "PBEsol": 9.13, "LDA": 9.25}, "gap_eV": {"r²SCAN+rVV10": 4.0, "r²SCAN": 4.01, "PBEsol": 3.33, "LDA": 3.55, "HSE06": 4.75}, "lattice_constants_A": {"r²SCAN+rVV10": [3.2, 5.0], "r²SCAN": [3.204, 5.009], "PBEsol": [3.208, 5.001], "LDA": [3.183, 4.961]}, "what_explains_them_in_r²SCAN+rVV10": {"c_over_a": 1.562, "mean_u": 0.3871, "least_and_most_buckling_of_a_column_A": [0.38, 0.63], "volume_per_cation_site_A3": 22.18, "density_g_per_cm3": 3.882, "by_element": {"Al": {"coordination": 4.0, "bond_A": 1.909, "bader_charge_e": 2.49, "born_charge_11_33_e": [2.57, 2.72], "shift_against_N_pm_per_MV_per_cm": 0.24, "shift_against_N_pm_per_percent_of_strain": 0.98}, "Gd": {"coordination": 4.1, "bond_A": 2.232, "bader_charge_e": 1.88, "born_charge_11_33_e": [3.16, 3.38], "shift_against_N_pm_per_MV_per_cm": 0.38, "shift_against_N_pm_per_percent_of_strain": 2.38}, "N": {"coordination": 3.8, "bond_A": 1.916, "bader_charge_e": -2.44, "born_charge_11_33_e": [-2.62, -2.78]}}, "mean_stress_in_the_plane_GPa": 4.0, "effective_polar_frequency_11_33_per_cm": [617, 554], "ions'_part_of_the_permittivity_33": {"linear": 5.86, "between fields of ±1 MV/cm": 5.85}, "with_the_ions_clamped": {"e33_C_per_m2": -0.43, "C33_GPa": 421}, "ions'_part_of_e33_C_per_m2": {"linear": 2.24, "between strains of ±0.5%": 2.24}}}}, "changes": {"from": "AlN with Gd on 8.33% of the cation sites, as a (0001) film at 0% biaxial strain", "the wurtzite phase's static permittivity along c": {"r²SCAN+rVV10": 0.25, "r²SCAN": 0.25, "PBEsol": 0.3, "LDA": 0.29, "methods_agree_on_the_sign": "yes"}, "the wurtzite phase's e33, in C/m²": {"r²SCAN+rVV10": 0.2, "r²SCAN": 0.2, "PBEsol": 0.22, "LDA": 0.23, "methods_agree_on_the_sign": "yes"}, "the wurtzite phase's d33 with its plane clamped, in pm/V": {"r²SCAN+rVV10": 0.99, "r²SCAN": 0.95, "PBEsol": 1.22, "LDA": 1.18, "methods_agree_on_the_sign": "yes"}, "the wurtzite phase's thickness coupling kt², in %": {"r²SCAN+rVV10": 2.2, "r²SCAN": 2.2, "PBEsol": 2.7, "LDA": 2.8, "methods_agree_on_the_sign": "yes"}, "the wurtzite phase's C33, in GPa": {"r²SCAN+rVV10": -22, "r²SCAN": -22, "PBEsol": -23, "LDA": -23, "methods_agree_on_the_sign": "yes"}}, "r²SCAN+rVV10_structure_of_the_wurtzite_phase": {"cell_A": [[9.601, 0.0, 0.0], [0.0, 11.086, 0.0], [0.0, 0.0, 10.001]], "fractional_positions": {"Al": "0.9985 0.0029 0.0003; 0.1644 0.2506 0.9989; 0.0014 0.1667 0.2508; 0.1552 0.4143 0.2454; 0.9928 0.9991 0.5009; 0.1587 0.2525 0.4999; 0.9996 0.1671 0.7494; 0.1606 0.4189 0.7559; 0.9977 0.5010 0.0001; 0.1636 0.7496 0.0010; 0.0035 0.6679 0.2505; 0.1572 0.9158 0.2443; 0.9920 0.4976 0.5016; 0.1574 0.7550 0.5007; 0.0011 0.6654 0.7501; 0.1614 0.9161 0.7585; 0.3319 0.0004 0.0024; 0.5009 0.2459 0.0075; 0.3290 0.1738 0.2459; 0.5092 0.4059 0.2478; 0.5079 0.2431 0.4935; 0.3306 0.1595 0.7557; 0.3306 0.5023 0.0109; 0.4945 0.7536 0.9935; 0.3275 0.6820 0.2475; 0.5027 0.9207 0.2434; 0.5070 0.7547 0.5087; 0.3255 0.6724 0.7543; 0.5011 0.9174 0.7574; 0.6695 0.0006 0.9993; 0.8344 0.2487 0.0000; 0.6714 0.1625 0.2496; 0.8372 0.4092 0.2514; 0.6760 0.9960 0.4996; 0.8335 0.2480 0.4995; 0.6687 0.1575 0.7483; 0.8400 0.4153 0.7520; 0.6704 0.4944 0.0026; 0.8410 0.7544 0.9961; 0.8402 0.9214 0.2497; 0.6807 0.4984 0.5056; 0.8362 0.7507 0.5078; 0.6731 0.6701 0.7522; 0.8364 0.9175 0.7513", "Gd": "0.3332 0.9993 0.4900; 0.4992 0.4100 0.7471; 0.3292 0.5037 0.4772; 0.6661 0.6701 0.2438", "N": "0.9998 0.0062 0.1892; 0.1630 0.2513 0.1875; 0.9983 0.1630 0.4436; 0.1348 0.4064 0.4314; 0.0003 0.0017 0.6935; 0.1676 0.2509 0.6946; 0.9999 0.1674 0.9400; 0.1654 0.4176 0.9487; 0.9951 0.5025 0.1898; 0.1623 0.7505 0.1893; 0.9977 0.6626 0.4442; 0.1370 0.9092 0.4315; 0.9997 0.4992 0.6935; 0.1619 0.7547 0.6934; 0.0012 0.6653 0.9398; 0.1635 0.9165 0.9496; 0.3295 0.0040 0.2012; 0.5025 0.2416 0.1952; 0.3299 0.1953 0.4321; 0.5302 0.4055 0.4441; 0.3289 0.9939 0.7157; 0.4986 0.2170 0.6809; 0.3328 0.1681 0.9472; 0.4965 0.4152 0.9699; 0.3327 0.5029 0.2098; 0.4764 0.7654 0.1773; 0.3336 0.7027 0.4366; 0.5298 0.9069 0.4309; 0.3095 0.5129 0.7006; 0.4991 0.7508 0.7016; 0.3296 0.6671 0.9450; 0.5016 0.9207 0.9459; 0.6714 0.9993 0.1887; 0.8367 0.2457 0.1919; 0.6729 0.1595 0.4400; 0.8349 0.4126 0.4422; 0.6697 0.9935 0.6925; 0.8317 0.2487 0.6920; 0.6669 0.1671 0.9411; 0.8354 0.4138 0.9419; 0.6729 0.4768 0.1880; 0.8589 0.7642 0.1834; 0.6694 0.6649 0.4680; 0.8352 0.9134 0.4423; 0.6908 0.5093 0.6941; 0.8387 0.7535 0.6984; 0.6682 0.6668 0.9511; 0.8347 0.9197 0.9404"}}, "run_times": ["one phase's search with PET-MAD, and its r²SCAN+rVV10 relaxations in our DFT code (96 atoms): 149 s on 4 vCPUs (AMD EPYC).", "one phase's search with PET-MAD, and its r²SCAN+rVV10 relaxations in our DFT code (96 atoms): 120 s on 8 vCPUs (AMD EPYC).", "one phase's r²SCAN+rVV10 relaxations in our DFT code as a clamped film, with starts and steps from PET-MAD (96 atoms): 116 s on 8 vCPUs (AMD EPYC).", "r²SCAN+rVV10 relaxations and responses to fields and strains, for 1 phase, in our DFT code (96 atoms): 447 s on 16 vCPUs (AMD EPYC).", "the phases relaxed again in r²SCAN, in our DFT code, with steps from PET-MAD (96 atoms): 66 s on 8 vCPUs (AMD EPYC).", "r²SCAN relaxations and responses to fields and strains, for 1 phase, in our DFT code (96 atoms): 318 s on 16 vCPUs (AMD EPYC).", "the phases relaxed again in PBEsol, in our DFT code, with steps from PET-MAD (96 atoms): 43 s on 8 vCPUs (AMD EPYC).", "PBEsol relaxations and responses to fields and strains, for 1 phase, in our DFT code (96 atoms): 213 s on 16 vCPUs (AMD EPYC).", "the phases relaxed again in LDA, in our DFT code, with steps from PET-MAD (96 atoms): 47 s on 8 vCPUs (AMD EPYC).", "LDA relaxations and responses to fields and strains, for 1 phase, in our DFT code (96 atoms): 159 s on 16 vCPUs (AMD EPYC).", "HSE06 single points in our DFT code, with a search for lower electronic states (96 atoms): 9 s on one H200."]}